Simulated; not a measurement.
{"formula": "Zr6Ru7Ga16", "space_group": "Fm-3m", "property": "orbital make-up of the electronic states", "method": {"name": "r²SCAN, with Löwdin's projections of the states", "program": "our DFT code", "known_error": "In our tests on 61 crystals, our DFT code and VASP agreed within 0.05 eV on a centre and 1 point on a share nine times in ten, but another choice of orbitals often changes a share by 10 to 60% of itself, and typically moves a centre by 0.1 eV, or by 0.3 for an early metal's d and 0.7 for a metal's p."}, "notes": ["Our DFT code projects the states on free atoms' orbitals, made orthogonal by Löwdin's method, and our own script averages over energy, so counts and shares are approximate.", "A shell's centre is the mean energy of the middle 80% of its filled states, over all its element's atoms, and its marks are the means around their 10% and 90% points. Its count includes its share of the bonds, so a formally empty shell has one too.", "Energies are from the Fermi level, and states are counted down to −12 eV, or −17 for Zr 4d, Ga 4s and Ga 4p. A shell may have gaps between its marks, so its centre is a mean and needn't be a level. Weight in a distant band can pull a mark far out, and the centre too.", "Densities of states are of both spins, and are converged to about 5%, except beside narrow peaks and in dips. Those at the Fermi level are averaged over about 0.1 eV, so beside a steep edge they take in its tail.", "The rest of the states lies in shells that aren't named, such as most elements' outer s, or in no orbital, as between the atoms. Most metals' empty p shells aren't projected on, so their neighbours' counts and shares take in part of that weight."], "structure": {"cell": {"a": 12.322}, "sites": [["Zr", "24e", 0.2833, 0, 0], ["Ru", "4a", 0, 0, 0], ["Ru", "24d", 0, 0.25, 0.25], ["Ga", "32f", 0.1238, 0.1238, 0.1238], ["Ga", "32f", 0.3445, 0.3445, 0.3445]], "relaxed_in": "r²SCAN", "starting_structure": "a calculated one from the Materials Project"}, "values": {"filled_shells": {"Zr 4d": {"electrons_per_atom": 3.1, "centre_eV": -2.35, "lower_mark_eV": -6.3, "upper_mark_eV": -0.4}, "Ru 4d": {"electrons_per_atom": 7.5, "centre_eV": -2.43, "lower_mark_eV": -5.0, "upper_mark_eV": -0.8}, "Ga 4s": {"electrons_per_atom": 1.0, "centre_eV": -7.27, "lower_mark_eV": -9.9, "upper_mark_eV": -3.7}, "Ga 4p": {"electrons_per_atom": 2.1, "centre_eV": -3.71, "lower_mark_eV": -8.1, "upper_mark_eV": -0.9}}, "states_at_the_fermi_level_per_eV_per_atom": 0.42, "mean_states_per_eV_per_atom_in_ranges_from_the_fermi_level": {"−1.5 to 0 eV": 0.63, "−0.3 to 0 eV": 0.41, "0 to 0.3 eV": 0.66, "0 to 1.5 eV": 0.49}, "shares_at_the_fermi_level_percent": {"Zr 4d": 38, "Ru 4d": 32, "Ga 4p": 20, "Ga 4s": 6, "the rest": 4}, "states_at_the_fermi_level_per_eV_per_atom_of_its_element": {"Zr 4d": 0.77, "Ru 4d": 0.55, "Ga 4s": 0.045, "Ga 4p": 0.16}}, "ground_state": {"method": "r²SCAN", "program": "our DFT code", "energy_above_hull_meV_per_atom": 64, "magnetic_order": "none"}, "notes_on_the_results": {"notes": ["Within 1.5 eV of the Fermi level the density of states, per eV and atom and averaged over about 0.1 eV, is highest (0.94) at −1.35 eV. Within 1.5 eV of the Fermi level it is lowest (0.22) at +0.75 eV."]}, "run_times": {"this_property": ["Our DFT code, r²SCAN single point with density of states (29 atoms, 5×5×5 k-mesh, 9×9×9 k-mesh for the density of states): 77 s on 16 vCPUs (Intel Xeon)."]}}